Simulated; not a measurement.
{"material": "amorphous Si₆₅N₃₀O₅ at 2.504 g/cm³", "nominal_atomic_percent": {"N": 30.0, "O": 5.0, "Si": 65.0}, "how_its_cells_were_made": "Learned potentials (NEPs) cooled 6 melts of about 100 atoms (starting temperature 3100 to 3600 K) at 5.5 to 23 K/ps, at the stated density. Of several coolings of each, the amorphous one of lowest energy was annealed by the learned potential PET-MAD. The amorphous ones were 6 from NEP89. VASP, in r²SCAN+rVV10 without spin, then relaxed each glass's atoms at 0 K. Springs hindered gas molecules from forming while it was hot. The density is an input. So fast a quench leaves far more dangling bonds than a real film has, and the composition may really crystallise or unmix.", "cell": "Number 5 of 6. One cell's values scatter about the glass's.", "atoms_in_the_cell": {"N": 30, "O": 5, "Si": 65}, "structure": {"method": "A learned potential's quench, last relaxed in r²SCAN+rVV10 by our DFT code.", "cubic_cell_side_angstrom": 11.554, "positions_angstrom": {"N": [[4.32, 5.87, 9.06], [1.91, 6.87, 3.86], [3.09, 1.38, 3.59], [0.67, 7.76, 6.48], [2.33, 5.07, 11.03], [0.22, 10.61, 6.63], [5.43, 7.17, 6.6], [11.47, 1.79, 5.42], [1.47, 2.4, 10.66], [7.17, 10.0, 4.38], [3.14, 3.12, 1.25], [4.96, 11.18, 2.57], [11.34, 11.53, 3.83], [9.32, 11.19, 9.46], [2.31, 10.29, 3.2], [1.68, 1.1, 8.1], [2.59, 0.32, 0.84], [2.94, 6.24, 6.42], [0.02, 8.86, 3.94], [2.58, 9.91, 8.26], [3.72, 2.41, 6.33], [10.68, 2.01, 9.14], [0.46, 11.42, 10.39], [4.55, 9.33, 4.69], [0.28, 10.26, 1.37], [5.38, 0.51, 5.08], [11.48, 9.16, 8.9], [2.81, 11.28, 5.83], [1.89, 7.18, 8.94], [1.92, 9.23, 10.97]], "O": [[9.03, 4.17, 8.73], [11.5, 4.49, 9.83], [9.97, 5.97, 0.85], [0.18, 4.06, 0.87], [9.5, 3.58, 11.21]], "Si": [[10.43, 9.45, 0.62], [2.95, 6.39, 10.06], [6.57, 1.04, 6.25], [10.93, 0.13, 5.51], [5.74, 1.22, 2.21], [5.58, 10.62, 4.12], [7.14, 3.28, 6.28], [10.71, 10.3, 10.0], [9.31, 1.09, 8.52], [0.15, 1.7, 3.65], [6.6, 4.95, 2.67], [3.02, 4.9, 1.1], [10.16, 3.56, 9.7], [8.06, 9.08, 3.19], [5.65, 5.46, 10.2], [10.09, 7.96, 3.65], [5.94, 8.59, 7.45], [8.99, 6.48, 5.15], [11.2, 9.03, 7.19], [1.71, 6.73, 2.09], [3.23, 11.52, 2.47], [4.34, 9.88, 8.58], [4.63, 4.44, 3.95], [8.07, 1.32, 2.1], [3.3, 6.23, 4.68], [8.45, 10.55, 1.44], [1.4, 10.74, 0.14], [6.83, 7.38, 10.75], [1.52, 6.53, 7.36], [10.8, 7.23, 1.53], [5.06, 9.16, 10.9], [2.88, 9.82, 4.81], [5.73, 0.27, 8.42], [4.42, 5.9, 7.29], [7.08, 6.98, 3.78], [4.34, 1.98, 9.56], [7.66, 10.57, 9.41], [6.68, 10.81, 11.46], [0.68, 1.34, 9.54], [2.9, 1.88, 11.55], [4.89, 3.81, 6.18], [3.72, 1.07, 5.23], [0.57, 10.24, 3.04], [6.22, 3.21, 10.08], [3.96, 2.64, 2.74], [10.1, 4.33, 0.99], [3.04, 8.09, 0.21], [7.58, 9.69, 6.09], [1.82, 11.14, 7.24], [9.07, 8.08, 6.85], [1.0, 4.02, 10.99], [6.06, 7.96, 1.39], [5.1, 7.66, 4.9], [8.69, 3.55, 2.78], [1.02, 4.25, 7.35], [8.73, 0.14, 6.38], [5.19, 5.75, 0.95], [1.59, 8.88, 9.3], [11.14, 3.4, 5.95], [2.73, 2.5, 7.8], [7.76, 8.31, 8.84], [9.1, 4.13, 5.08], [7.84, 3.0, 8.45], [6.74, 1.59, 0.16], [1.27, 8.15, 4.89]]}}, "density": {"method": "It's an input.", "g_per_cm3": 2.5}, "pressure": {"method": "The static pressure at that density, in r²SCAN+rVV10 by our DFT code.", "known_error": "It was within 1.5 GPa of VASP's in 19 films. It depends on the quench, and isn't a prediction of a deposited film's stress.", "gpa": -1.9}, "thermal_conductivity": {"method": "Calculated by the harmonic theory of Allen and Feldman, in r²SCAN+rVV10 without spin, by our plane-wave PAW DFT code. That relaxed the cell's atoms again at its volume, to 0.003 eV/Å, and found its force constants by perturbation theory, at 500 eV and the k-point (¼, ¼, ¼). They were interpolated to 4×4×4 wavevectors, with the long-ranged forces of the Born charges. A mode's diffusivity sums its couplings to the others by the heat flux, and we gave that sum's delta function a Gaussian's standard deviation of 1.4 meV, which is four spacings of the lower half of the modes. The modes have Bose–Einstein statistics, and the structure is frozen at every temperature. Anharmonicity, the long free paths of sound waves, any electrons' heat and a film's interfaces are left out.", "known_error": "It failed its check, and can read far too low. For 17 films of silicon nitride, silicon and carbon at room temperature, it gave a median 0.7 of the measured value, and 0.4 to 1.0 for eight in ten. It told them apart no better than one constant does. Hydrogenated silicon came out at a third of the measured value, and a bulk diamond-like carbon at under a tenth. Three carbon films read 0.8 to 1.5 at room temperature, and 0.4 to 0.9 at 100 K.", "cautions": ["Some of these results are doubtful; see the notes after them."], "at_300_k_w_per_m_k": 0.839, "along_x_y_and_z_at_300_k_w_per_m_k": [0.807, 0.862, 0.847], "by_temperature_w_per_m_k": {"100 K": 0.412, "150 K": 0.594, "200 K": 0.711, "250 K": 0.787, "300 K": 0.839, "400 K": 0.901, "500 K": 0.936, "600 K": 0.957}, "notes_on_the_results": {"cautions": ["In this cell, halving or doubling the Gaussian changes the value at 100 K by 12%."]}}, "dielectric_response": {"method": "Perturbation theory in r²SCAN+rVV10 by our DFT code, on a shifted 2×2×2 mesh, with the ions' part from the harmonic modes at Γ. One soft mode can dominate that part in a cell.", "known_error": "These weren't checked against measurements, and defect levels in a quenched cell's gap can inflate them. In 16 cells the electronic constant was a median 7% above that of a method in VASP, and the static one 11%.", "electronic_dielectric_constant": 9.5, "static_dielectric_constant": 12.6, "mean_born_charges_e": {"N": -3.06, "O": -2.31, "Si": 1.59}}, "run_times": ["r²SCAN+rVV10 relaxation, perturbation theory with a field and Allen–Feldman sums in our DFT code (100 atoms): 776 s on 16 vCPUs (AMD EPYC)."]}